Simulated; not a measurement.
{"formula": "Zn3MnSe4", "space_group": "P-43m", "property": "Bader charges", "method": {"name": "r²SCAN, with Bader's analysis of the density", "program": "our DFT code", "known_error": "In our tests on over 100 crystals, our DFT code's and VASP's mean charges of an element differed by 0.01 e in the median, and by about 0.3 e at most, in perchlorates, where our DFT code's match a calculation with all the electrons."}, "notes": ["A Bader charge is not an oxidation state: in a salt it's usually smaller, and in an alloy it also counts how the atoms share the space.", "Our own script averages the atoms' charges, and gives any maximum of the density on a bond between two like atoms of a non-metal or metalloid to those atoms.", "The remaining notes are on the crystal's structure and ground state.", "r²SCAN can choose the wrong magnetic order, or give one to a crystal that really has none."], "caution": "The crystal's structure or ground state is in some doubt; see the notes after the results.", "structure": {"cell": {"a": 5.719}, "sites": [["Zn", "3c", 0, 0.5, 0.5], ["Mn", "1a", 0, 0, 0], ["Se", "4e", 0.2545, 0.2545, 0.2545]], "relaxed_in": "r²SCAN", "starting_structure": "a calculated one, made by putting other elements into a structure from the Materials Project or the Crystallography Open Database and relaxing it with the learned potential PET-OMat"}, "values": {"mean_charges_e": {"Zn": 0.84, "Mn": 1.13, "Se": -0.91}, "mean_basin_volumes_Å3": {"Zn": 14.8, "Mn": 15.2, "Se": 31.9}}, "ground_state": {"method": "r²SCAN", "program": "our DFT code", "energy_above_hull_meV_per_atom": 13, "magnetic_order": "antiferromagnetic"}, "notes_on_the_results": {"notes": ["The remaining notes are on the crystal's structure and ground state.", "Without a U, the gap in r²SCAN of a compound with moments on an open d shell can be several times too narrow."]}, "run_times": {"this_property": ["Our DFT code, r²SCAN single point with Bader charges (16 atoms, 128 k-points, spin-polarised): 27 s on 16 vCPUs (AMD EPYC)."]}}